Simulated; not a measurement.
{"film": "amorphous In–Zn oxide (In:Zn = 5:1)", "defect": "one added H", "method": "Plane-wave PAW DFT in VASP 6.6.1, with the potentials In_d, Ga_d_GW, Zn, O and H, at 450 eV, in a periodic amorphous cell of about 72 metal atoms, made self-consistent at the one k-point (¼, ¼, ¼). Each run begins with a rough one in PBEsol, which in a charged cell gives a BRMIX warning, as it starts from neutral atoms. Every run is a single point at a structure that r²SCAN relaxed in our DFT code, in a cell that a learned potential had quenched. A defect's structure is a minimum from a search about one site. It needn't be the lowest there, nor its charge the stable one. The cell has one defect for about 100 O, and a uniform background cancels any charge. Its O are matched to the perfect film's by the least movement, which also names any vacant site, and a distance from the defect is from the nearest of that site and its H. r²SCAN and LAK are meta-GGAs, and HSE06 is a screened hybrid. A quadrupole coupling, as NMR sees it, is C_Q = eQV_zz/h, where V_zz is the largest principal value in size of the electric field gradient at the nucleus, with the atoms at rest and no spin. η is that tensor's asymmetry, from 0 to 1, and near 1 the sign of C_Q means little. Q is 2.85783 for ²H, −25.58 for ¹⁷O, 772 for ¹¹⁵In, 107 for ⁷¹Ga and 122 for ⁶⁷Zn, in mb (Pyykkö, Mol. Phys. 116, 1328, 2018), the last good to 8%. The cores are frozen, so their polarisation is left out. The atoms described are any H, any hydroxyl's O, the nearest metal to any H on metal and, where electrons are trapped, the nearby metal or pair of metals whose spheres gain most s electrons in r²SCAN. Beside an H, those must also match the metals that hold the electrons in our DFT code. If that leaves no O or no metal, the most changed one is added, which is that within 4 Å whose 1s level the defect moves most, up or down. In, Ga and Zn count as bonded to O within 2.65, 2.35 and 2.5 Å, and to H within 2.45, 2.2 and 2.25, and H to O within 1.3.", "film's_making": "The film is modelled by 7 cubic, periodic and stoichiometric cells of 174 atoms, with no surface and no hydrogen of their own. A learned potential cooled each from a melt, at 30 K/ps from 1,900 to 700 K, at no pressure. Most compositions were cooled more slowly, but those like this one then tend to crystallise. 1 more of this film's cells was dropped for beginning to crystallise. r²SCAN relaxed the cells to zero pressure, though a cube keeps a shear stress of about 1 GPa, and aged them: it put a vacancy (neutral, and +2) or a proton at each O, or a hydride beside each metal atom, relaxed, undid that and relaxed again, and kept any form that was over 0.04 eV lower with no O–O or metal–metal bond. A wider search can still find lower ones. A sputtered or ALD film isn't made so, and its structure may differ.", "known_errors": "Against PySCF's r²SCAN with all electrons in 11 small molecules, the gradients at In, Ga and Zn were on average 10 to 12% too small with the usual potentials, and 2 to 4% with semicore ones, which free the next s and p shells. With either they were about 4% too small at O, and 3% too large at H. In four cells of amorphous InGaZnO₄, semicore potentials raised In's by 10%, Ga's by 9% and Zn's by 4%. No value here is corrected for that. In five defects' cells with the usual potentials, a cutoff of 600 eV or four k-points moved an element's in r²SCAN by under 1% on average. No larger cell was tried, and no second code has repeated a film.", "lab_check": "Against seven measured couplings of Zn, Ga and O in crystalline oxides and hydroxides, r²SCAN's median miss was 20%, which misses our bar of 15%, LAK's 20% and HSE06's 18%. r²SCAN's were 20 to 26% too small at three Ga, 43% at the one Zn, and up to 17% too large at three O. With semicore potentials, which we tried afterwards, its median miss was 18%. We found none at In or H, or in a film.", "series": "Quadrupole couplings: added H atoms in amorphous In–Zn oxide (In:Zn = 5:1)", "cell": {"name": "cell 4, site 96", "atoms_with_no_defect": "In60 Zn12 O102", "side_Å": 13.25, "film's_density_g/cm³": 6.63}, "charge": "−1", "hydrogen_is": "a hydroxyl", "atoms_within_4_Å_of_the_defect_or_described_below,_by_their_numbers_in_this_cell,_xyz_in_Å": "H 174: 0.00 0.00 0.00; O 96: 0.07 0.95 -0.29; O 84: 0.27 -1.47 0.46; In 54: 2.12 -1.44 -0.63; In 50: -1.72 2.07 0.03; In 11: 1.79 2.02 0.44; O 103: -1.34 1.54 2.16; In 38: -0.22 -0.01 2.98; In 36: -0.88 -2.88 -0.63; O 90: 1.89 -0.44 -2.42; O 120: -3.06 0.41 -0.44; O 160: -1.24 -1.76 -2.34; O 124: 1.88 0.81 2.44; O 136: 3.34 0.38 0.00; O 95: -0.98 1.00 -3.11; Zn 63: 0.82 -2.80 1.89; O 132: 0.04 3.46 0.60; O 154: -2.14 -0.95 2.71; In 59: -2.70 -0.28 -2.39; In 20: 0.19 -0.83 -3.54; O 153: 1.99 2.60 -1.63; Zn 69: 0.37 2.42 -2.79; O 151: 2.81 -2.31 1.22; O 165: -2.71 -2.71 0.33; In 30: -3.61 -0.94 1.10; O 87: 1.60 -3.28 -1.59; In 48: -3.35 3.96 -1.71", "about_this_form": ["In r²SCAN this form's highest filled level lies over the conduction edge or within 0.3 eV of it, so in a larger cell the band may take its electrons.", "Its H is bonded as at charge +1, and metals nearby trap the two further electrons. Except in Ga-rich films with no In, such forms nearly always lie over their site's form at +1 in HSE06, even with the Fermi level at the conduction edge.", "The film doesn't go back once this defect is undone, so its changes include a lasting rearrangement."], "nuclei": [{"nucleus": "²H of atom 174", "is": "a hydroxyl's H", "neighbours_(and_how_many_O_each_metal_has)": "nearest O at 1.000 and 1.56 Å; its O has In at 2.14 Å (5 O), In at 2.15 Å (6 O)", "C_Q_MHz": {"r²SCAN": 0.188, "LAK": 0.185, "HSE06": 0.188}, "η": {"r²SCAN": 0.09, "LAK": 0.09, "HSE06": 0.08}}, {"nucleus": "¹⁷O of atom 96", "is": "a hydroxyl's O", "neighbours_(and_how_many_O_each_metal_has)": "In at 2.14 Å (5 O), In at 2.15 Å (6 O); H at 1.000 Å", "from_the_defect_Å": 1.0, "in_the_perfect_film": "Zn at 2.03 Å (5 O), In at 2.20 Å (5 O), In at 2.23 Å (5 O), In at 2.32 Å (6 O)", "moved_from_there_Å": 2.85, "in_the_perfect_film_in_r²SCAN": {"C_Q_MHz": 4.52, "η": 0.55}, "C_Q_MHz": {"r²SCAN": 5.49, "LAK": 5.36, "HSE06": 5.59}, "η": {"r²SCAN": 0.48, "LAK": 0.6, "HSE06": 0.47}}, {"nucleus": "¹¹⁵In of atom 50", "is": "a metal with a share of the trapped electrons", "neighbours": "O at 2.14, 2.18, 2.23, 2.32 and 2.45 Å; nearest metal In at 3.03 Å", "from_the_defect_Å": 2.69, "in_the_perfect_film": "O at 2.12, 2.15, 2.19, 2.21, 2.32 and 2.37 Å; nearest metal Zn at 2.99 Å", "moved_from_there_Å": 1.67, "s_electrons_gained_in_r²SCAN": 0.11, "in_the_perfect_film_in_r²SCAN": {"C_Q_MHz": -182, "η": 0.85}, "C_Q_MHz": {"r²SCAN": -182, "LAK": -197, "HSE06": -200}, "η": {"r²SCAN": 0.7, "LAK": 0.62, "HSE06": 0.66}}, {"nucleus": "¹¹⁵In of atom 48", "is": "a metal with a share of the trapped electrons", "neighbours": "O at 2.14, 2.16, 2.17 and 2.18 Å; nearest metal In at 3.05 Å", "from_the_defect_Å": 5.47, "in_the_perfect_film": "O at 2.07, 2.12, 2.17, 2.18 and 2.23 Å; nearest metal Zn at 2.84 Å", "moved_from_there_Å": 0.31, "s_electrons_gained_in_r²SCAN": 0.07, "in_the_perfect_film_in_r²SCAN": {"C_Q_MHz": -141, "η": 0.31}, "C_Q_MHz": {"r²SCAN": -76, "LAK": -91, "HSE06": -89}, "η": {"r²SCAN": 0.55, "LAK": 0.4, "HSE06": 0.47}}], "other_atoms_within_4_Å": {"columns": "the atom (and its neighbours), its distance from the defect in Å, C_Q in MHz in the perfect film in r²SCAN, the same here in r²SCAN, LAK and HSE06, and η here in r²SCAN", "rows": ["O 84 (In2Zn, was In3) 1.56 -2.23 1.77 1.68 1.91 0.35", "In 54 (5 O) 2.64 220 -230 -227 -243 0.85", "In 11 (6 O) 2.73 190 -153 -152 -161 0.62", "O 103 (In4) 2.97 -2.84 -2.00 -1.86 -2.10 0.82", "In 38 (5 O, was 4 O) 2.99 -311 -315 -313 -331 0.84", "In 36 (5 O, was 6 O) 3.08 -202 182 180 193 0.91", "O 90 (In3) 3.10 5.84 6.52 6.02 6.83 0.32", "O 120 (In3Zn) 3.12 2.99 1.79 1.54 1.91 0.57", "O 160 (In3) 3.18 3.85 4.94 4.55 5.25 0.27", "O 124 (In4, was In3) 3.19 2.15 -1.53 -1.50 -1.60 0.84", "O 136 (In3Zn, was In4) 3.36 3.17 -1.73 -1.65 -1.75 0.59", "O 95 (In3Zn, was In4Zn) 3.41 -1.77 3.25 3.10 3.41 0.31", "Zn 63 (5 O, was 4 O) 3.47 40.0 24.1 24.6 24.1 0.88", "O 132 (In4) 3.51 2.81 -2.42 -2.29 -2.58 0.89", "O 154 (In3, was In4) 3.59 2.66 5.25 4.91 5.50 0.27", "In 59 (5 O, was 6 O) 3.61 288 -257 -255 -270 0.41", "In 20 (5 O, was 6 O) 3.64 160 192 190 201 0.47", "O 153 (In2Zn2, was In3Zn) 3.65 4.52 1.98 1.88 2.06 0.46", "Zn 69 (4 O) 3.71 17.3 -14.3 -14.6 -14.9 0.89", "O 151 (In3Zn) 3.84 1.96 -2.49 -2.32 -2.65 0.83", "O 165 (In3Zn) 3.85 -3.04 -3.12 -2.93 -3.32 0.74", "In 30 (6 O) 3.89 169 142 141 149 0.52", "O 87 (In3, was In4) 3.98 -2.29 -2.81 -2.56 -3.05 0.77"]}, "run_times": ["r²SCAN ground state, with core levels and field gradients, in VASP, 2 runs (174 to 175 atoms): 573 to 1,197 s each on 16 vCPUs (Intel Xeon).", "LAK ground state, with core levels and field gradients, in VASP (175 atoms): 523 s on 16 vCPUs (Intel Xeon).", "HSE06 ground state, with core levels and field gradients, in VASP (175 atoms): 3,525 s on 16 vCPUs (Intel Xeon)."]}